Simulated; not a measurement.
{"formula": "CsBiHgBr6", "space_group": "P312", "property": "relaxed structure and formation energy", "method": {"name": "r²SCAN+rVV10", "program": "dft"}, "notes": ["A learned potential took the relaxation's first steps, and DFT finished it. No distortion of lower symmetry was looked for, except any that an order of spins or orbitals brings, so the crystal may be unstable against one.", "The values with spin–orbit coupling rest on a further run, with no atom moved. All the others leave it out. In our tests on four compounds of Pb, formation energies lay 0.12 eV per atom below measured enthalpies on average without the coupling, and 0.03 below with it.", "The hull is built from a list of measured and predicted phases of these elements, in the same method. Most of those were relaxed by a learned potential and then loosely by DFT, which in a few left the potential's cell as it was.", "Without spin–orbit coupling, which lowers free atoms of Tl, Pb, Bi and Po, the cohesive energy is too high.", "Our list of phases has no other structure of this formula, so none was compared.", "With spin–orbit coupling a gap in r²SCAN+rVV10 is usually too narrow, so it needn't be nearer the real one than the gap without."], "caution": "Some of these results are doubtful; see the notes after them.", "values": {"formation_energy_eV_per_atom": -0.983, "energy_above_hull_meV_per_atom": 58, "cohesive_energy_eV_per_atom": 2.42, "band_gap_eV": 2.87, "gap_is_direct": false, "least_direct_gap_eV": 2.91, "density_g_per_cm3": 4.66, "volume_Å3_per_atom": 40.46, "magnetic_order": "none", "formation_energy_with_spin_orbit_eV_per_atom": -0.937, "band_gap_with_spin_orbit_eV": 2.72, "least_direct_gap_with_spin_orbit_eV": 2.73, "dimensions_of_bonding": 3, "is_polar": false, "nearest_neighbours_Å": {"Hg–Br": 2.82, "Bi–Br": 2.87, "Cs–Br": 3.56}, "neighbours": {"Cs": "6 Br at 3.56 Å [CsBr₆ octahedron, angles 85 to 96°]", "Bi": "6 Br at 2.87 Å [BiBr₆ octahedron, angles 83 to 99°]", "Hg": "6 Br at 2.82 Å [HgBr₆ octahedron, angles 85 to 99°]", "Br": "1 Hg at 2.82 Å, 1 Bi at 2.87 Å (Hg–Br–Bi 96°) and 1 Cs at 3.56 Å"}, "lowest_mixture_of_other_formulas": [{"formula": "Cs3Bi2Br9", "space_group": "P6_3/mmc", "share_of_atoms": 0.518, "formation_energy_eV_per_atom": -1.427, "structure_is_by_analogy": true}, {"formula": "HgBr2", "space_group": "Cmc2_1", "share_of_atoms": 0.333, "formation_energy_eV_per_atom": -0.542, "structure_is_from": "the Materials Project"}, {"formula": "BiBr3", "space_group": "R-3", "share_of_atoms": 0.148, "formation_energy_eV_per_atom": -0.814, "structure_is_by_analogy": true}], "energy_above_that_mixture_meV_per_atom": 58}, "structure": {"cell": {"a": 7.339, "c": 7.806}, "sites": [["Cs", "1a", 0, 0, 0], ["Bi", "1d", "1/3", "2/3", 0.5], ["Hg", "1f", "2/3", "1/3", 0.5], ["Br", "6l", 0.3795, 0.0054, 0.7138]], "relaxed_in": "r²SCAN+rVV10", "before_relaxation": {"source": "a calculated one from the Alexandria database", "space_group": "P312", "cell": {"a": 7.5, "c": 8.076}, "sites": [["Cs", "1a", 0, 0, 0], ["Bi", "1d", "1/3", "2/3", 0.5], ["Hg", "1f", "2/3", "1/3", 0.5], ["Br", "6l", 0.3804, 0.0031, 0.7075]]}}, "notes_on_the_results": {"notes": ["Through its 6 Br, Bi shares edges with 3 Hg. Through its 6 Br, Hg shares edges with 3 Bi. That count leaves out Cs.", "The formation energy is relative to bcc Cs, rhombohedral Bi, solid Hg and solid Br₂.", "The Cs₃Bi₂Br₉ in the mixture lies 4 meV per atom below a measured form, which is in space group P-3m1 (COD 2106376).", "No moments survive from a start with parallel spins.", "The band gap is indirect, from a point near k = (0.33, 0.33, 0.49) to Γ. The least direct gap lies at Γ. Here k is in the reciprocal axes of the conventional cell.", "Spin–orbit coupling narrows the gap in r²SCAN+rVV10 little, if at all. In our tests on such compounds of Pb, Bi or Po, that gap was typically 20 to 30% narrower than HSE06's, which may itself be too wide."], "on_the_method": {"known_error": "On compounds with a large volume per atom in our tests, it missed measured formation enthalpies by 0.06 eV per atom and volumes by 1.7% on average. Its competing phases and elements may have used any of our builds. Put on one zero, their energies agreed within 0.13 meV per atom in nine of ten, but about one magnetic run in fifty ended in another state."}}, "run_times": {"relaxation_and_ground_state": ["The learned potential PET-MAD, first guess at the structure, which DFT may not use (9 atoms): 16 s on 4 vCPUs (AMD EPYC).", "r²SCAN+rVV10 single point, 2 runs (9 atoms, 3×3×3 k-mesh): 12 s and 16 s (spin-polarised) on 4 vCPUs (Intel Xeon).", "r²SCAN+rVV10 relaxation (9 atoms, 3×3×3 k-mesh, 8 steps): 36 s on 4 vCPUs (Intel Xeon).", "r²SCAN+rVV10 relaxation (9 atoms, 5×5×5 k-mesh, 2 steps): 8 s on 16 vCPUs (Intel Xeon).", "r²SCAN+rVV10 single point with band energies, 3 runs (9 atoms, 3×3×3 k-mesh): from 15 s (bands at 7 k-points) to 23 s (bands at 28 k-points) on 4 vCPUs (Intel Xeon), summing to 59 s.", "r²SCAN+rVV10+SOC single point with band energies, 2 runs (9 atoms, 3×3×3 k-mesh): 6 s (bands at 10 k-points) and 11 s (with a search for the band edges over many further k-points) on 16 vCPUs.", "Together these used 16 vCPU-minutes."]}}